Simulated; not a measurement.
{"formula": "Mg14GaSn", "space_group": "Amm2", "property": "plasma frequency and Fermi velocity", "method": {"name": "r²SCAN", "program": "The DFT code and BoltzTraP2 26.3.1", "known_error": "In our tests on 28 metals, its plasma frequencies missed the measured ones by 13% in the median and were mostly too high, most of all in the magnets Fe and FeSn, at 1.7 and 2.6 times the measured."}, "notes": ["BoltzTraP2 interpolated the bands from 4991 irreducible k-points. The sums over the Fermi surface are at 300 K, without spin–orbit coupling. The plasma frequency is Drude's, unscreened. All electrons are taken to have one mean free path λ, which isn't calculated. Correlations that make electrons heavier are left out."], "caution": "The crystal's structure or ground state is in some doubt; see the notes after the results.", "structure": {"cell": {"a": 10.186, "b": 6.407, "c": 10.854}, "sites": [["Mg", "2a", 0, 0, 0], ["Mg", "2a", 0, 0, 0.4992], ["Mg", "4c", 0.2489, 0, 0.6701], ["Mg", "4c", 0.2529, 0, 0.1691], ["Mg", "4d", 0, 0.2493, 0.2515], ["Mg", "4e", 0.5, 0.2494, 0.7493], ["Mg", "8f", 0.2572, 0.2455, 0.9206], ["Ga", "2b", 0.5, 0, 0.0048], ["Sn", "2b", 0.5, 0, 0.5022]], "relaxed_in": "r²SCAN", "starting_structure": "a calculated one from the Alexandria database"}, "values": {"plasma_frequency_eV": 5.49, "rms_fermi_velocity_1e5_m_per_s": 8.38, "resistivity_times_mean_free_path_1e-16_ohm_m2": 14.4, "lowest_plasma_frequency_eV": 5.06, "highest_plasma_frequency_eV": 5.7, "resistivity_times_mean_free_path_along_best_axis_1e-16_ohm_m2": 13.6, "resistivity_times_mean_free_path_along_worst_axis_1e-16_ohm_m2": 16.4}, "ground_state": {"method": "r²SCAN", "program": "dft", "energy_above_hull_meV_per_atom": 57, "magnetic_order": "none"}, "notes_on_the_results": {"notes": ["The plasma frequency is 5.70 eV along c, 5.68 along a and 5.06 along b, with a root mean square of 5.49. On their own k-mesh, these sums have 0.36 states per eV and atom at the Fermi level.", "The resistivity times λ is 13.6 × 10⁻¹⁶ Ω m² along c, 13.7 along a and 16.4 along b, with a harmonic mean of 14.4.", "The remaining notes are on the crystal's structure and ground state.", "Another structure of this formula, one from the Materials Project in space group P-6m2, lies 11 meV per atom below the crystal."]}, "run_times": {"this_property": ["r²SCAN single point with band energies, 13 runs (16 atoms, 144 k-points): from 32 s (bands at 52 k-points) to 9.2 min (bands at 1,799 k-points) on 16 vCPUs, summing to 25 min.", "BoltzTraP2, band interpolation and Boltzmann transport, 5 runs (16 atoms, 9 bands): from 5 s (52 irreducible k-points) to 25 s (1,799 irreducible k-points) on 4 vCPUs (AMD EPYC), summing to 52 s.", "BoltzTraP2, band interpolation and Boltzmann transport (16 atoms, 9 bands, 4,991 irreducible k-points): 99 s on 32 vCPUs (AMD EPYC).", "Together these used 7.5 vCPU-hours."]}}